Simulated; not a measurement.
{"formula": "CuNbS3", "space_group": "Cmcm", "property": "orbital make-up of the electronic states", "method": {"name": "r²SCAN, with Löwdin's projections of the states", "program": "our DFT code", "known_error": "In our tests on 61 crystals, our DFT code and VASP agreed within 0.05 eV on a centre and 1 point on a share nine times in ten, but another choice of orbitals often changes a share by 10 to 60% of itself, and typically moves a centre by 0.1 eV, or by 0.3 for an early metal's d and 0.7 for a metal's p."}, "notes": ["Our DFT code projects the states on free atoms' orbitals, made orthogonal by Löwdin's method, and our own script averages over energy, so counts and shares are approximate.", "A shell's centre is the mean energy of the middle 80% of its filled states, over all its element's atoms, and its marks are the means around their 10% and 90% points. Its count includes its share of the bonds, so a formally empty shell has one too.", "Energies are from the Fermi level, and states are counted down to −12 eV, or −17 for Nb 4d and S 3p. A shell may have gaps between its marks, so its centre is a mean and needn't be a level. Weight in a distant band can pull a mark far out, and the centre too.", "Densities of states are of both spins, and are converged to about 5%, except beside narrow peaks and in dips. Those at the Fermi level are averaged over about 0.1 eV, so beside a steep edge they take in its tail.", "The rest of the states lies in shells that aren't named, such as most elements' outer s, or in no orbital, as between the atoms. Most metals' empty p shells aren't projected on, so their neighbours' counts and shares take in part of that weight.", "The remaining notes are on the crystal's structure and ground state.", "r²SCAN puts Cu's and Ag's filled d levels too high, so such a compound's gap is typically 0.6 to 1.1 eV too narrow, and can close."], "caution": "The crystal's structure or ground state is in some doubt; see the notes after the results.", "values": {"filled_shells": {"Cu 3d": {"electrons_per_atom": 9.7, "centre_eV": -2.22, "lower_mark_eV": -4.0, "upper_mark_eV": -1.1}, "Nb 4d": {"electrons_per_atom": 3.9, "centre_eV": null, "lower_mark_eV": null, "upper_mark_eV": -1.2}, "S 3p": {"electrons_per_atom": 4.5, "centre_eV": -4.13, "lower_mark_eV": -6.5, "upper_mark_eV": -1.4}}, "states_at_the_fermi_level_per_eV_per_atom": 0.073, "mean_states_per_eV_per_atom_in_ranges_from_the_fermi_level": {"−1.5 to 0 eV": 0.54, "−0.3 to 0 eV": 0.072, "0 to 0.3 eV": 0.098, "0 to 1.5 eV": 0.35}, "shares_at_the_fermi_level_percent": {"Nb 4d": 42, "S 3p": 32, "Cu 3d": 16, "the rest": 10}, "states_at_the_fermi_level_per_eV_per_atom_of_its_element": {"Cu 3d": 0.059, "Nb 4d": 0.15, "S 3p": 0.04}}, "structure": {"cell": {"a": 3.382, "b": 12.629, "c": 7.759}, "sites": [["Cu", "4a", 0, 0, 0], ["Nb", "4c", 0, 0.263, 0.25], ["S", "4c", 0, 0.914, 0.25], ["S", "8f", 0, 0.3389, 0.5674]], "relaxed_in": "r²SCAN", "starting_structure": "a calculated one from the Alexandria database"}, "ground_state": {"method": "r²SCAN", "program": "our DFT code", "energy_above_hull_meV_per_atom": 79, "magnetic_order": "none"}, "notes_on_the_results": {"notes": ["Part of Nb 4d lies far down, among the s bands, which pull its lower mark down to −10.6 eV, and can pull its centre too, which comes out at −4.11 eV, so neither is given as a value.", "Within 1.5 eV of the Fermi level the density of states, per eV and atom and averaged over about 0.1 eV, is highest (1.07) at −0.90 eV. Within 1.5 eV of the Fermi level it is lowest (0.068) at −0.10 eV.", "The remaining notes are on the crystal's structure and ground state.", "The crystal lies 79 meV per atom above another structure of this formula, one built by analogy with a form of CuTaS₃, in space group Pnma."]}, "run_times": {"this_property": ["Our DFT code, r²SCAN single point with density of states (10 atoms, 605 k-points, 3,600-point k-mesh for the density of states): 28 s on 16 vCPUs (AMD EPYC)."]}}